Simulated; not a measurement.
{"formula": "Rb2CdNp3S8", "space_group": "Cm", "property": "Mössbauer parameters", "of": {"nucleus": "237Np"}, "method": {"name": "r²SCAN+rVV10", "program": "dft", "known_error": "In our tests its isomer shifts missed 6 measured ones by 6 mm/s on average, of a range of 92."}, "notes": ["The parameters are for atoms at rest. They are calculated with harder PAW data than usual. Velocities are for the γ ray of 59.54 keV. The coupling is eQVzz, for the ground level's tabulated quadrupole moment Q of +3886 mb (Stone, IAEA, INDC(NDS)-0833, 2021). A site's number counts its element's sites in the structure's order.", "The isomer shift is against NpAl₂, from the density at the nucleus by a straight line that is fitted to the measured shifts of 6 sites. So few sites, of which only one is in a metal, make the known error itself unsure. The one of Np(VI) was missed by 16 mm/s when it was left out of the fit. We haven't compared this nucleus's calculated couplings with measured ones.", "Spin–orbit coupling is left out, which can move the gradients at and beside Np. In our tests it moved some heavy elements' by next to nothing, and Bi's in Bi₂Se₃ by over half.", "The gradients are those of the magnetic state, whose order, uneven filling of the orbitals or slight distortion can give a site a gradient or an asymmetry that the structure's symmetry forbids.", "The remaining notes are on the crystal's structure and ground state.", "A partly filled 5f shell has several states in r²SCAN, and a calculation can end in one that is up to 0.1 eV per atom above the lowest, with another gap and another ranking of the magnetic orders. An order of the 5f electrons can distort a crystal far more here than it really does: in our tests it strained a cubic one by 3.5%.", "The ground state's moments on neptunium are the spins alone, without the orbital moments that spin–orbit coupling brings. The real moments on neptunium, and their order, may be quite different, or they may vanish.", "r²SCAN puts the filled 5f levels of neptunium too high and the empty ones too low, so the real gap may be much wider than r²SCAN's.", "r²SCAN+rVV10 can choose the wrong magnetic order, or give one to a crystal that really has none."], "caution": "The crystal's structure or ground state is in some doubt; see the notes after the results.", "structure": {"cell": {"a": 13.777, "b": 8.005, "c": 9.654, "beta": 123.43}, "sites": [["Rb", "2a", 0, 0, 0], ["Rb", "2a", 0.3248, 0, 0.0406], ["Cd", "2a", 0.512, 0, 0.5313], ["Np", "2a", 0.0017, 0, 0.4887], ["Np", "4b", 0.2541, 0.2529, 0.4926], ["S", "2a", 0.2388, 0, 0.6655], ["S", "2a", 0.2729, 0, 0.3237], ["S", "2a", 0.7388, 0, 0.6712], ["S", "2a", 0.7658, 0, 0.3106], ["S", "4b", 0.0211, 0.2415, 0.3131], ["S", "4b", 0.4894, 0.2663, 0.681]], "relaxed_in": "r²SCAN+rVV10", "starting_structure": "a calculated one from the Alexandria database"}, "values": {"sites": {"Np1": {"isomer_shift_mm_per_s": -4, "quadrupole_coupling_mm_per_s": null}, "Np2": {"isomer_shift_mm_per_s": -4, "quadrupole_coupling_mm_per_s": null}}, "mean_isomer_shift_mm_per_s": -4}, "ground_state": {"method": "r²SCAN+rVV10", "program": "dft", "energy_above_hull_meV_per_atom": null, "magnetic_order": "ferromagnetic", "kind_of_order_is_decided_in_this_method": false}, "notes_on_the_results": {"notes": ["At Np1 the calculation gives a quadrupole coupling eQVzz of +28.66 mm/s, from Vzz = +14.6 at 63° to its shortest bond (to S) and η = 0.85, with Vzz in 10²¹ V/m².", "At Np2 the calculation gives a quadrupole coupling eQVzz of +34.48 mm/s, from Vzz = +17.6 at 60° to its shortest bond (to S) and η = 0.48, with Vzz in 10²¹ V/m².", "No quadrupole coupling is given as a value, since the f shell may be partly filled, and this calculation can't be relied on for which of its orbitals are filled.", "No hyperfine field is given, since at Np it usually comes mostly from the 5f electrons' orbital moment, which needs spin–orbit coupling.", "The remaining notes are on the crystal's structure and ground state.", "The crystal's relaxation began in space group R3m with 14 atoms in the primitive cell, and didn't keep that symmetry.", "The magnetic order is undecided, since the lowest states are too close to rank with confidence.", "The f electrons can settle in several states here, and a plain start needn't reach the lowest. So after a first relaxation and search of the magnetic orders, the DFT code searched for it, on coarse settings and with no symmetry imposed. The r²SCAN+rVV10 structure and order were then found again, starting from that search's orbitals. A lower state may still exist, as in a larger cell. The crystal isn't compared with competing phases, since their orbitals weren't searched in that way. The ground state wasn't run with spin–orbit coupling."]}, "run_times": {"this_property": ["r²SCAN+rVV10 single point with electric field gradients (14 atoms, 100 k-points, spin-polarised, 800 eV cutoff): 7.9 min on 16 vCPUs (Intel Xeon)."]}}